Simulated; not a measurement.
{"formula": "Mg2Ni2Ge", "space_group": "Immm", "property": "relaxed structure and formation energy", "method": {"name": "r²SCAN", "program": "dft", "known_error": "On alloys and other crystals with few anions or none in our tests, it missed measured formation enthalpies by 0.05 eV per atom and volumes by 1.5% on average. Its competing phases and elements may have used any of our builds. Put on one zero, their energies agreed within 0.13 meV per atom in nine of ten, but about one magnetic run in fifty ended in another state."}, "notes": ["A learned potential took the relaxation's first steps, and DFT finished it. No distortion of lower symmetry was looked for, except any that an order of spins or orbitals brings, so the crystal may be unstable against one.", "The hull is built from a list of measured and predicted phases of these elements, in the same method. Most of those were relaxed by a learned potential and then loosely by DFT, which in a few left the potential's cell as it was.", "In our tests the cohesive energies of 22 transition metals missed by 0.4 eV per atom on average, and a compound carries its elements' errors in proportion.", "The states at the Fermi level are averaged over about 0.1 eV.", "The formation energy is relative to hcp Mg, ferromagnetic fcc Ni and diamond Ge.", "Our list of phases has no other structure of this formula, so none was compared."], "values": {"formation_energy_eV_per_atom": -0.296, "energy_above_hull_meV_per_atom": 57, "cohesive_energy_eV_per_atom": 3.62, "band_gap_eV": 0.0, "states_at_fermi_level_per_eV_per_atom": 0.33, "unenhanced_sommerfeld_coefficient_mJ_per_K2_per_mol_of_atoms": 0.79, "density_g_per_cm3": 5.25, "volume_Å3_per_atom": 15.1, "magnetic_order": "none", "dimensions_of_bonding": 3, "is_polar": false, "nearest_neighbours_Å": {"Ni–Ge": 2.31, "Mg–Ni": 2.73}, "neighbours": {"Mg": "6 Ni (2 at 2.73 and 4 at 2.74 Å), 4 Ge (2 at 2.92 and 2 at 3.08 Å) and 5 Mg (1 at 3.04 and 4 at 3.27 Å)", "Ni": "2 Ge at 2.31 Å, 2 Ni at 2.43 and 2.56 Å and 6 Mg (2 at 2.73 and 4 at 2.74 Å)", "Ge": "4 Ni at 2.31 Å and 8 Mg (4 at 2.92 and 4 at 3.08 Å) [distorted icosahedron]"}, "shortest_distances_of_other_pairs_Å": {"Ge–Ge": 3.85}, "lowest_mixture_of_other_formulas": [{"formula": "Mg2Ni3Ge", "space_group": "R-3m", "share_of_atoms": 0.8, "formation_energy_eV_per_atom": -0.355, "structure_is_by_analogy": true}, {"formula": "Mg2Ge", "space_group": "Fm-3m", "share_of_atoms": 0.2, "formation_energy_eV_per_atom": -0.351, "structure_is_from": "the Materials Project"}], "energy_above_that_mixture_meV_per_atom": 57}, "structure": {"cell": {"a": 3.848, "b": 4.989, "c": 7.867}, "sites": [["Mg", "4i", 0, 0, 0.3065], ["Ni", "4g", 0, 0.2569, 0], ["Ge", "2b", 0, 0.5, 0.5]], "relaxed_in": "r²SCAN", "before_relaxation": {"source": "a calculated one from the Alexandria database", "space_group": "Immm", "cell": {"a": 3.892, "b": 5.038, "c": 7.925}, "sites": [["Mg", "4i", 0, 0, 0.3057], ["Ni", "4g", 0, 0.2591, 0], ["Ge", "2b", 0, 0.5, 0.5]]}}, "notes_on_the_results": {"notes": ["The relaxed crystal is itself among the listed phases, one from Alexandria.", "No lower state came from starting with parallel spins."]}, "run_times": {"relaxation_and_ground_state": ["The learned potential PET-OMat, first guess at the structure, which DFT may not use (5 atoms): 10 s on 4 vCPUs (AMD EPYC).", "r²SCAN single point, 5 runs (5 atoms): from 6 s (480 k-points, light settings) to 13 s (1,280 k-points) on 4 vCPUs (AMD EPYC), summing to 48 s.", "r²SCAN relaxation (5 atoms, 576 k-points, 6 steps): 13 s on 4 vCPUs (AMD EPYC).", "r²SCAN relaxation (5 atoms, 1,280 k-points, 4 steps): 9 s on 16 vCPUs (AMD EPYC).", "r²SCAN single point with band energies (5 atoms, 600 k-points, bands at 486 k-points): 16 s on 4 vCPUs (AMD EPYC).", "Together these used 8.2 vCPU-minutes."]}}